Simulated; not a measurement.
{"material": "amorphous SiO₂/largely crystalline HfO₂ with an oxide layer of 75% Ga and 25% Pr", "family": "dipole layers between amorphous silica and largely crystalline hafnia", "design": {"dopant": "Ga", "codopant": "Pr", "share": 25}, "added_cations_1e14_per_cm2": {"Ga": 5.44, "Pr": 1.81}, "method": "Learned potentials made this structure. NEP89 quenched the two films, and PET-MAD relaxed them, and then, with every mass set to 25 u, melted the middle of the stack at 5000 K, held it at 3200 K for 4.5 ps, cooled it to 1400 K in 9 ps and then to 100 K, and relaxed it. r²SCAN in our DFT code at 500 eV (PAW, Γ point, dipole correction) then relaxed it for up to 12 steps, towards 0.12 eV/Å. Atoms tagged 0 stayed where the potentials put them, and those tagged 2 moved as one body. The undoped stacks' and crystalline oxides' values were calculated beforehand in our DFT code, with the same PAW files. A threshold shift is the vacuum step of a blank, which is the same stack with a layer of HfO₂, less this stack's. The learned potential is poor for open 4f shells, so it melted La in place of Pr, and only the DFT relaxation tells the two apart. There Pr is trivalent, with its 4f electrons held in the core, so their levels are left out of the gap.", "check_against_measurements": "This method missed its check: for six elements, differences between mean shifts were 0.32 V off, where 0.25 was allowed and predicting no change gives 0.44. That supports a large change's direction, and not its size. The other quantities are unchecked. No measured shift was compared for Ga. No measured shift was compared for Pr.", "limits": "There is no silicon channel, gate metal or fixed charge, and the layer was put at the interface by hand. The potentials have no explicit long-range electrostatics. PET-MAD's energies favour large dipoles more than r²SCAN's do, so it probably exaggerates differences between layers. The slab's free faces can set its gap. The melt's height is fixed by an assumed volume for each oxide, which the added thickness mostly repeats.", "note": "This is one small glass. Its step scatters from glass to glass by 0.6 to 1.2 V, depending on the layer, so only the mean of many is a prediction. A state's shares are as our DFT code divides it among the atoms, and another division would give other shares.", "caution": "Some of these results are doubtful; see the notes after them.", "zero_of_the_shifts": "The blank only adds HfO₂ to HfO₂, which should shift nothing, yet its vacuum step lies 0.26 ± 0.05 V from that of the stack with no layer, for an unknown cause. So the zero of these shifts is unsure by about that much, and those from the blank were mostly more negative than the measured ones. This layer's mean shift is negative from the blank and positive from the stack with no layer, so the calculation doesn't show which way it moves a threshold.", "threshold_shift_of_all_cells_V": {"mean": -0.034, "standard_error": 0.068, "cells": 127, "mean_from_the_stack_with_no_layer": 0.227}, "r2SCAN": {"vacuum_step_hafnia_less_silica_eV": -0.199, "slab_gap_eV": 4.064, "highest_filled_state_shares": {"Si": 0.0, "O": 0.96, "Hf": 0.04, "Ga": 0.0, "Pr": 0.0}, "lowest_empty_state_shares": {"Si": 0.01, "O": 0.45, "Hf": 0.47, "Ga": 0.04, "Pr": 0.03}, "threshold_shift_V": -0.197, "largest_force_left_eV_per_angstrom": 0.058, "dopants": {"Ga": {"effective_coordination_number": 4.25, "oxygen_bond_angstrom": 1.871, "share_of_its_oxygens_on_Si": 0.42, "share_of_its_oxygens_on_Hf": 0.53}, "Pr": {"effective_coordination_number": 5.66, "oxygen_bond_angstrom": 2.468, "share_of_its_oxygens_on_Si": 0.33, "share_of_its_oxygens_on_Hf": 0.75}}, "Si_O_Si_bridges": 41, "oxygens_on_one_Si": 14, "O_O_bonds": 0}, "structure_from_the_learned_potentials": {"cell_angstrom": [10.5, 10.5, 30.0], "elements": "Si O O Si Si Si Si O O Si Si O Si O O O O O O Si O O Si O O O O Si O Si O Si O O O O O O Si O O O Si O Si O Si Si O Si O Si Si O O Si O O O O O O O Si O Si O O O O O O O O O O Hf O O O O O O Hf Hf O Hf Hf Hf Hf O Hf O O Hf Hf Hf O O O O O O Hf Hf O O O O O O O Hf O O Hf O O O O O Hf O Hf O O O O O O O Hf O Hf O Hf Hf O O O Hf O Hf Hf Ga O O Pr O O Ga Ga O Ga O Ga O Pr O O O O Ga O", "tags": "11100111110010101000110110011010100010101011100001110010100110110111010111121121121111111211121121112122112111212211122121112212122112112111221111111111111111111111", "positions_angstrom": [[8.539, 8.325, 15.827], [4.65, 5.034, 10.396], [1.565, 1.066, 11.388], [3.596, 3.694, 6.744], [5.059, 10.08, 8.564], [9.208, 3.576, 12.166], [2.061, 6.405, 15.114], [7.679, 9.221, 11.28], [3.334, 5.953, 16.046], [1.248, 10.25, 12.281], [6.963, 6.134, 8.332], [6.933, 4.547, 8.622], [9.281, 9.355, 10.901], [4.485, 0.013, 5.354], [7.366, 6.634, 12.254], [4.47, 0.942, 7.868], [5.622, 6.512, 14.465], [0.477, 1.61, 8.011], [4.698, 9.013, 7.417], [1.615, 8.083, 7.203], [3.684, 5.183, 12.772], [10.28, 5.772, 9.449], [4.222, 6.594, 6.697], [0.103, 4.136, 11.533], [8.14, 3.613, 10.913], [10.227, 4.294, 7.354], [6.672, 10.283, 8.731], [3.851, 8.924, 11.378], [4.107, 1.177, 12.392], [5.058, 1.201, 6.351], [1.97, 1.664, 16.241], [3.952, 9.093, 5.953], [9.85, 10.359, 9.789], [4.401, 7.62, 5.417], [2.312, 8.982, 5.994], [0.42, 6.954, 7.131], [2.258, 9.151, 11.618], [8.428, 6.353, 7.629], [4.478, 3.54, 9.8], [5.656, 6.439, 7.44], [10.121, 9.844, 12.244], [4.059, 3.789, 8.292], [2.83, 1.955, 11.856], [3.306, 2.832, 10.62], [7.293, 3.276, 9.583], [4.502, 2.638, 5.9], [7.608, 0.792, 7.832], [0.862, 3.185, 7.828], [8.03, 2.126, 8.703], [7.757, 7.524, 11.016], [2.574, 7.474, 14.025], [0.807, 4.865, 10.294], [9.959, 5.845, 7.87], [2.048, 3.235, 6.728], [9.391, 7.751, 10.672], [10.395, 0.1, 8.265], [6.956, 7.066, 9.672], [1.39, 3.783, 9.255], [3.802, 5.15, 6.096], [4.419, 9.693, 10.043], [4.035, 8.58, 15.915], [8.996, 0.065, 7.403], [1.614, 4.961, 14.418], [3.584, 5.839, 11.277], [0.916, 9.347, 8.004], [2.895, 4.174, 13.73], [5.835, 2.693, 10.009], [4.096, 7.348, 11.216], [6.688, 1.162, 6.516], [2.048, 5.756, 10.82], [2.917, 7.122, 7.612], [8.85, 4.478, 13.448], [1.38, 0.911, 20.431], [1.609, 3.462, 19.904], [2.251, 10.088, 18.129], [6.844, 0.372, 24.646], [8.768, 0.556, 13.877], [9.406, 2.047, 12.717], [8.774, 6.149, 23.006], [6.305, 6.23, 21.727], [3.949, 3.676, 14.875], [10.038, 4.108, 22.265], [5.137, 4.914, 17.497], [8.296, 4.577, 18.976], [8.269, 8.439, 19.133], [1.266, 4.627, 17.233], [1.839, 1.567, 18.529], [5.576, 6.511, 19.911], [0.291, 2.5, 21.28], [5.372, 5.949, 23.515], [6.672, 8.498, 20.557], [5.691, 2.485, 21.761], [7.392, 6.548, 18.927], [3.684, 9.54, 23.474], [5.377, 9.622, 16.92], [10.449, 6.083, 21.658], [7.71, 7.727, 22.3], [3.833, 10.244, 20.677], [7.258, 10.064, 18.379], [4.438, 0.451, 15.322], [6.756, 4.95, 24.49], [1.056, 8.412, 20.303], [0.476, 7.65, 22.77], [5.604, 9.991, 23.455], [2.771, 8.551, 19.468], [4.912, 8.444, 18.646], [7.518, 2.815, 22.556], [3.901, 5.304, 19.798], [4.89, 0.654, 18.22], [3.758, 7.627, 21.083], [2.096, 2.612, 22.391], [9.998, 5.653, 19.615], [2.848, 0.684, 22.218], [6.17, 8.02, 23.626], [9.236, 4.905, 17.196], [5.699, 10.277, 19.929], [4.246, 2.609, 20.376], [6.489, 0.404, 21.838], [4.73, 4.236, 22.492], [9.27, 7.989, 17.369], [3.617, 6.68, 24.018], [2.984, 4.158, 21.306], [5.59, 2.422, 16.502], [8.607, 1.289, 18.855], [8.652, 9.406, 22.917], [9.996, 0.94, 22.361], [8.653, 1.884, 15.408], [9.009, 2.536, 24.595], [1.455, 0.045, 13.827], [1.945, 5.775, 21.983], [4.564, 1.426, 23.042], [3.11, 5.075, 17.94], [6.625, 1.68, 19.851], [8.286, 1.065, 23.476], [7.632, 2.912, 17.81], [10.34, 9.458, 21.614], [8.41, 4.192, 23.691], [9.152, 2.865, 19.986], [9.274, 10.163, 19.886], [6.408, 4.338, 19.782], [2.567, 7.808, 22.773], [1.563, 9.739, 22.522], [5.446, 2.859, 18.548], [0.161, 6.265, 17.718], [7.617, 5.848, 13.918], [6.895, 0.499, 13.652], [8.572, 6.99, 14.977], [1.75, 9.606, 15.802], [4.651, 9.13, 12.865], [10.405, 1.632, 17.91], [7.24, 2.925, 15.926], [5.167, 5.14, 15.632], [9.163, 7.726, 20.851], [5.11, 0.332, 13.597], [2.11, 6.858, 18.408], [3.796, 2.107, 16.001], [2.23, 2.9, 13.05], [0.096, 3.244, 15.798], [6.844, 4.484, 15.114], [3.403, 2.944, 17.873], [0.885, 7.113, 15.943], [9.418, 9.558, 15.176], [4.398, 7.807, 14.253], [7.008, 8.85, 16.078]]}, "structure_after_r2SCAN": {"cell_angstrom": [10.5, 10.5, 30.0], "elements": "Si O O Si Si Si Si O O Si Si O Si O O O O O O Si O O Si O O O O Si O Si O Si O O O O O O Si O O O Si O Si O Si Si O Si O Si Si O O Si O O O O O O O Si O Si O O O O O O O O O O Hf O O O O O O Hf Hf O Hf Hf Hf Hf O Hf O O Hf Hf Hf O O O O O O Hf Hf O O O O O O O Hf O O Hf O O O O O Hf O Hf O O O O O O O Hf O Hf O Hf Hf O O O Hf O Hf Hf Ga O O Pr O O Ga Ga O Ga O Ga O Pr O O O O Ga O", "tags": "11100111110010101000110110011010100010101011100001110010100110110111010111121121121111111211121121112122112111212211122121112212122112112111221111111111111111111111", "positions_angstrom": [[8.623, 8.566, 15.77], [4.709, 5.214, 10.291], [1.574, 1.27, 11.361], [3.596, 3.694, 6.744], [5.059, 10.08, 8.564], [9.285, 3.724, 12.147], [2.138, 6.684, 15.056], [7.708, 9.271, 11.243], [3.409, 6.224, 15.982], [1.251, 10.457, 12.266], [6.963, 6.134, 8.332], [6.933, 4.547, 8.622], [9.318, 9.416, 10.921], [4.485, 0.013, 5.354], [7.414, 6.68, 12.2], [4.47, 0.942, 7.868], [5.715, 6.764, 14.412], [0.477, 1.61, 8.011], [4.698, 9.013, 7.417], [1.615, 8.083, 7.203], [3.712, 5.358, 12.682], [10.281, 5.799, 9.442], [4.222, 6.594, 6.697], [0.194, 4.276, 11.546], [8.224, 3.694, 10.878], [10.227, 4.294, 7.354], [6.672, 10.283, 8.731], [3.85, 9.081, 11.389], [4.104, 1.35, 12.356], [5.058, 1.201, 6.351], [2.042, 1.967, 16.163], [3.952, 9.093, 5.953], [9.878, 10.402, 9.79], [4.401, 7.62, 5.417], [2.312, 8.982, 5.994], [0.42, 6.954, 7.131], [2.265, 9.348, 11.624], [8.428, 6.353, 7.629], [4.519, 3.676, 9.807], [5.656, 6.439, 7.44], [10.139, 9.988, 12.233], [4.059, 3.789, 8.292], [2.824, 2.156, 11.878], [3.328, 3.107, 10.707], [7.325, 3.298, 9.595], [4.502, 2.638, 5.9], [7.608, 0.792, 7.832], [0.862, 3.185, 7.828], [8.03, 2.126, 8.703], [7.803, 7.583, 10.976], [2.681, 7.744, 13.976], [0.865, 4.932, 10.255], [9.959, 5.845, 7.87], [2.048, 3.235, 6.728], [9.45, 7.813, 10.69], [10.395, 0.1, 8.265], [6.998, 7.105, 9.642], [1.39, 3.783, 9.255], [3.802, 5.15, 6.096], [4.409, 9.799, 10.035], [4.157, 8.84, 15.898], [8.996, 0.065, 7.403], [1.67, 5.237, 14.368], [3.624, 5.992, 11.186], [0.916, 9.347, 8.004], [2.927, 4.403, 13.687], [5.85, 2.792, 10.071], [4.087, 7.512, 11.196], [6.688, 1.162, 6.516], [2.104, 5.874, 10.677], [2.917, 7.122, 7.612], [8.954, 4.635, 13.435], [1.481, 1.327, 20.344], [1.738, 3.898, 19.822], [2.34, 10.426, 18.052], [6.974, 0.797, 24.562], [8.811, 0.769, 13.876], [9.493, 2.204, 12.694], [8.904, 6.573, 22.922], [6.449, 6.635, 21.649], [4.014, 3.947, 14.814], [10.168, 4.533, 22.181], [5.22, 5.173, 17.412], [8.385, 4.953, 18.898], [8.386, 8.818, 19.054], [1.357, 4.948, 17.151], [1.929, 1.908, 18.435], [5.686, 6.895, 19.853], [0.412, 2.935, 21.192], [5.502, 6.374, 23.432], [6.809, 8.903, 20.479], [5.822, 2.926, 21.669], [7.492, 6.924, 18.866], [3.814, 9.965, 23.39], [5.494, 9.939, 16.878], [10.576, 6.514, 21.582], [7.84, 8.152, 22.216], [3.94, 10.622, 20.593], [7.363, 10.43, 18.289], [4.438, 0.701, 15.261], [6.886, 5.375, 24.406], [1.218, 8.785, 20.265], [0.606, 8.074, 22.686], [5.734, 10.416, 23.372], [2.899, 8.892, 19.381], [5.035, 8.784, 18.586], [7.648, 3.24, 22.472], [4.03, 5.68, 19.712], [4.991, 0.987, 18.164], [3.92, 8.013, 21.005], [2.226, 3.036, 22.307], [10.077, 6.045, 19.54], [2.978, 1.108, 22.135], [6.3, 8.444, 23.542], [9.334, 5.228, 17.121], [5.811, 10.662, 19.877], [4.358, 2.989, 20.307], [6.619, 0.829, 21.755], [4.86, 4.66, 22.409], [9.358, 8.279, 17.3], [3.747, 7.105, 23.934], [3.108, 4.581, 21.243], [5.683, 2.66, 16.411], [8.699, 1.671, 18.782], [8.782, 9.831, 22.833], [10.126, 1.365, 22.277], [8.734, 2.115, 15.385], [9.139, 2.96, 24.512], [1.446, 0.312, 13.794], [2.075, 6.199, 21.9], [4.694, 1.851, 22.958], [3.192, 5.385, 17.886], [6.753, 2.055, 19.76], [8.416, 1.489, 23.393], [7.705, 3.274, 17.728], [10.469, 9.887, 21.538], [8.54, 4.616, 23.607], [9.26, 3.249, 19.901], [9.409, 10.549, 19.777], [6.513, 4.685, 19.723], [2.697, 8.232, 22.69], [1.693, 10.163, 22.438], [5.543, 3.195, 18.459], [0.264, 6.575, 17.648], [7.717, 6.036, 13.891], [6.935, 0.704, 13.618], [8.654, 7.235, 14.908], [1.941, 9.862, 15.739], [4.704, 9.33, 12.825], [10.496, 2.047, 17.825], [7.329, 3.182, 15.854], [5.242, 5.396, 15.554], [9.298, 8.142, 20.773], [5.149, 0.549, 13.545], [2.217, 7.198, 18.336], [3.876, 2.39, 15.936], [2.245, 3.088, 13.1], [0.183, 3.514, 15.74], [6.903, 4.711, 15.022], [3.491, 3.25, 17.79], [0.994, 7.449, 15.881], [9.5, 9.794, 15.128], [4.498, 8.051, 14.243], [7.099, 9.11, 16.035]]}, "notes_on_the_results": {"known_limit": "Where our DFT code holds a lanthanide's 4f shell in the core, it uses pslibrary's PAW files with an added f projector. That projector was set by agreement with VASP, so a repeat in VASP isn't wholly independent. "}, "run_times": ["melt and quench of 2 cells with the learned potential PET-MAD, 64 runs (164 atoms): 2,189 to 5,315 s each on 4 vCPUs (AMD EPYC, Intel Xeon).", "r²SCAN relaxation in our DFT code, 127 runs (164 atoms): 112 to 1,288 s each on 16 vCPUs (AMD EPYC, Intel Xeon).", "HSE06 single point in our DFT code, 4 runs (164 atoms): 423 to 804 s each on 16 vCPUs (AMD EPYC, Intel Xeon).", "r²SCAN relaxation in our DFT code (164 atoms): 599 s on 16 vCPUs (AMD EPYC)."]}